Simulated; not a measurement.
{"formula": "TiNi", "space_group": "Cmcm", "property": "surface energy and work function", "of": {"face": "(0 2 1)", "termination": "Ni, with Ti at 1.17 Å beneath it as cut"}, "method": {"name": "r²SCAN on a slab", "program": "dft", "known_error": "In our r²SCAN tests, work functions were 0.2 eV too low on average and up to 0.7 (37 faces of 16 crystals), and five elements' mean surface energies within 21% of measurement; compounds' are untested."}, "notes": ["The slab has no spin, so any moment that Ni would take up at the face is left out.", "The surface stress is rough: in our test on one face of a metal, it went from 0.8 to 1.9 N/m with the mesh and the thickness.", "The cut breaks 33.6 Ti–Ni (2.52 to 2.55 Å), 11.2 Ti–Ti (3.18 Å) and 5.6 Ni–Ni (2.55 Å) bonds per nm², for the two new faces together.", "The slab is bare and stoichiometric. A learned potential (PET-OMat) chose its cut and starting positions, from which r²SCAN relaxed it. A reconstruction may have been missed, and no other thickness was tried."], "structure": {"cell": {"a": 2.903, "b": 9.371, "c": 3.976}, "sites": [["Ti", "4c", 0, 0.1422, 0.25], ["Ni", "4c", 0, 0.4147, 0.25]], "relaxed_in": "r²SCAN", "starting_structure": "a measured one from the Crystallography Open Database", "slab": {"atoms": 20, "thickness_A": 15.2, "surface_cell": {"a": 2.9, "b": 6.31, "gamma": 103.3}}}, "values": {"surface_energy_J_per_m2": 2.76, "work_function_eV": 4.64, "tensile_surface_stress_averaged_over_directions_N_per_m": 1.4, "outer_atoms_move_out_from_slab_middle_A": {"Ni": -0.1}}, "ground_state": {"method": "r²SCAN", "program": "dft", "energy_above_hull_meV_per_atom": 0, "magnetic_order": "none"}, "notes_on_the_results": {"notes": ["The remaining notes are on the crystal's structure and ground state.", "The crystal's relaxation began in space group P2_1/m with 4 atoms in the primitive cell, and ended within 0.03 Å of the higher symmetry of space group Cmcm."]}, "run_times": {"this_property": ["The learned potential PET-OMat, first guess at the structure, which DFT may not use (4 atoms): 13 s on 4 vCPUs (AMD EPYC).", "The learned potential PET-OMat, screening and relaxations of candidate slabs, 3 runs (at most 112 atoms): from 21 s (1 face) to 80 s (13 faces) on 16 vCPUs, summing to 2.2 min.", "r²SCAN relaxation in a fixed cell, 3 runs (cell with vacuum, 4 steps): from 48 s (12 atoms, 130 k-points) to 2.5 min (20 atoms, 78 k-points) on 16 vCPUs, summing to 5.5 min.", "r²SCAN single point, 6 runs: from 17 s (4 atoms, 3,876 k-points) to 86 s (20 atoms, 171 k-points, cell with vacuum) on 16 vCPUs, summing to 3.7 min.", "Together these used 3.1 vCPU-hours.", "These runs were for 3 cuts of its faces together."]}}